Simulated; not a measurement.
{"material": "amorphous N₃₆C₃₅Si₂₉ at 2.783 g/cm³", "nominal_atomic_percent": {"C": 35.0, "N": 36.0, "Si": 29.0}, "how_its_cells_were_made": "Learned potentials (NEPs) cooled 6 melts of about 100 atoms (starting temperature 4000 to 4600 K) at 8.8 to 10 K/ps, at the stated density. Of several coolings of each, the amorphous one of lowest energy was annealed by the learned potential PET-MAD. The amorphous ones were 6 from NEP89. VASP, in r²SCAN+rVV10 without spin, then relaxed each glass's atoms at 0 K. Springs hindered gas molecules from forming while it was hot. The density is an input. So fast a quench leaves far more dangling bonds than a real film has, and the composition may really crystallise or unmix.", "cell": "Number 6 of 6. One cell's values scatter about the glass's.", "atoms_in_the_cell": {"C": 35, "N": 36, "Si": 29}, "structure": {"method": "A learned potential's quench, last relaxed in r²SCAN+rVV10 by our DFT code.", "cubic_cell_side_angstrom": 10.124, "positions_angstrom": {"C": [[3.96, 1.92, 0.74], [7.63, 0.84, 0.23], [9.39, 6.59, 7.87], [4.28, 6.91, 3.97], [5.1, 1.14, 1.26], [6.43, 2.35, 4.68], [6.15, 9.52, 2.7], [7.96, 1.54, 8.99], [3.5, 3.28, 8.84], [4.43, 2.72, 9.69], [4.66, 1.03, 3.79], [6.92, 2.49, 8.67], [0.35, 5.7, 5.89], [6.39, 9.95, 5.07], [6.93, 8.95, 7.43], [1.84, 6.18, 7.61], [8.7, 3.06, 7.34], [5.82, 2.31, 9.51], [8.73, 8.56, 0.28], [1.69, 5.39, 5.31], [7.4, 3.47, 7.73], [6.65, 8.88, 1.48], [9.01, 5.95, 9.0], [5.85, 1.14, 4.7], [5.2, 0.52, 2.58], [6.69, 9.57, 6.32], [7.66, 9.41, 0.61], [6.19, 1.35, 0.4], [6.48, 8.99, 3.98], [0.54, 6.28, 7.22], [3.88, 4.62, 6.48], [0.14, 1.06, 7.89], [9.02, 1.82, 8.13], [2.66, 1.81, 1.18], [2.7, 5.62, 6.39]], "N": [[3.34, 1.31, 4.17], [9.33, 3.66, 4.43], [2.13, 3.17, 9.0], [9.24, 8.8, 6.08], [3.91, 3.64, 5.45], [9.25, 5.76, 2.23], [6.16, 5.11, 4.87], [7.55, 3.58, 2.44], [2.25, 6.59, 8.94], [6.75, 4.76, 7.66], [3.32, 6.55, 3.02], [2.52, 9.27, 2.66], [7.22, 4.61, 0.33], [8.67, 1.22, 3.17], [3.94, 7.75, 0.76], [1.35, 2.93, 6.17], [3.0, 1.27, 6.98], [1.19, 7.24, 1.29], [3.32, 8.98, 5.53], [2.1, 4.67, 1.19], [6.09, 6.16, 2.08], [5.16, 6.98, 6.69], [9.4, 8.89, 9.18], [4.61, 4.03, 2.72], [0.89, 0.16, 4.69], [1.5, 9.13, 7.4], [1.65, 4.96, 4.03], [9.91, 2.99, 1.04], [6.05, 6.96, 9.37], [0.28, 0.37, 1.7], [9.85, 5.29, 9.88], [7.12, 7.75, 4.29], [9.57, 6.26, 4.92], [2.02, 9.48, 9.96], [9.5, 8.44, 3.23], [4.07, 8.84, 8.27]], "Si": [[3.81, 7.32, 5.65], [8.67, 8.28, 7.66], [5.26, 3.73, 4.31], [2.53, 9.87, 4.25], [3.02, 4.88, 2.67], [1.92, 0.18, 1.37], [9.09, 1.51, 1.47], [2.87, 2.3, 5.57], [6.26, 4.48, 1.79], [5.52, 7.95, 8.04], [9.87, 5.13, 3.67], [2.7, 7.72, 1.99], [9.61, 7.49, 1.74], [9.89, 0.0, 3.31], [9.93, 3.72, 6.05], [1.33, 5.91, 0.18], [3.05, 8.14, 9.46], [5.62, 5.34, 6.52], [1.61, 2.13, 7.67], [1.52, 3.12, 0.62], [8.85, 7.79, 4.69], [7.17, 5.63, 9.13], [0.38, 9.91, 6.31], [0.73, 9.69, 8.86], [3.09, 9.67, 7.11], [8.82, 4.44, 1.09], [8.04, 2.69, 3.82], [6.04, 6.49, 3.79], [5.69, 7.39, 0.92]]}}, "density": {"method": "It's an input.", "g_per_cm3": 2.78}, "pressure": {"method": "The static pressure at that density, in r²SCAN+rVV10 by our DFT code.", "known_error": "It was within 1.5 GPa of VASP's in 19 films. It depends on the quench, and isn't a prediction of a deposited film's stress.", "gpa": -3.2}, "thermal_conductivity": {"method": "Calculated by the harmonic theory of Allen and Feldman, in r²SCAN+rVV10 without spin, by our plane-wave PAW DFT code. That relaxed the cell's atoms again at its volume, to 0.003 eV/Å, and found its force constants by perturbation theory, at 500 eV and the k-point (¼, ¼, ¼). They were interpolated to 4×4×4 wavevectors. The long-ranged forces of the Born charges are left out in this cell, where the filled and empty levels at that k-point, which may be a defect's, lie within 0.5 eV, and the levels there are smeared by 0.05 eV. A mode's diffusivity sums its couplings to the others by the heat flux, and we gave that sum's delta function a Gaussian's standard deviation of 2.1 meV, which is four spacings of the lower half of the modes. The modes have Bose–Einstein statistics, and the structure is frozen at every temperature. Anharmonicity, the long free paths of sound waves, any electrons' heat and a film's interfaces are left out.", "known_error": "It failed its check, and can read far too low. For 17 films of silicon nitride, silicon and carbon at room temperature, it gave a median 0.7 of the measured value, and 0.4 to 1.0 for eight in ten. It told them apart no better than one constant does. Hydrogenated silicon came out at a third of the measured value, and a bulk diamond-like carbon at under a tenth. Three carbon films read 0.8 to 1.5 at room temperature, and 0.4 to 0.9 at 100 K.", "cautions": ["Some of these results are doubtful; see the notes after them."], "at_300_k_w_per_m_k": 1.36, "along_x_y_and_z_at_300_k_w_per_m_k": [1.38, 1.21, 1.49], "by_temperature_w_per_m_k": {"100 K": 0.482, "150 K": 0.799, "200 K": 1.05, "250 K": 1.23, "300 K": 1.36, "400 K": 1.53, "500 K": 1.63, "600 K": 1.69}, "notes_on_the_results": {"cautions": ["In this cell, halving or doubling the Gaussian changes the value at 100 K by 20%."]}}, "run_times": ["r²SCAN+rVV10 relaxation, perturbation theory and Allen–Feldman sums in our DFT code (100 atoms): 406 s on 16 vCPUs (AMD EPYC)."]}